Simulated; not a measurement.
{"material": "amorphous Al₅₆Ti₂₉Sc₁₅ oxide", "nominal_atomic_percent": {"Al": 21.17, "O": 62.19, "Sc": 5.67, "Ti": 10.96}, "how_its_cells_were_made": "The learned potential PET-MAD-S 1.6 cooled 6 melts of about 100 atoms (starting temperature 3200 to 4000 K) at 70 to 87 K/ps, with its pressure corrected to DFT's, to 45% of their starting temperature, and then to 300 K in a few ps. VASP, in r²SCAN+rVV10 without spin, then relaxed each glass's atoms and volume at 0 K. Springs kept the hot anions from pairing. So fast a quench leaves more disorder than a real glass has, and the composition may really crystallise or unmix.", "cells": 6, "density": {"method": "The volume that VASP's r²SCAN+rVV10 gave after the learned potential's quench.", "known_error": "It was 4% from the measured density (root mean square) in 45 oxide glasses and dense films.", "g_per_cm3": 3.51}, "thermal_conductivity": {"method": "Calculated by the harmonic theory of Allen and Feldman, in r²SCAN+rVV10 without spin, by our plane-wave PAW DFT code. That relaxed each cell's atoms again at its volume, to 0.003 eV/Å, and found its force constants by perturbation theory, at 500 eV and Γ. They were interpolated to 4×4×4 wavevectors, with the long-ranged forces of the Born charges. A mode's diffusivity sums its couplings to the others by the heat flux, and we gave that sum's delta function a Gaussian's standard deviation of 1.3 to 1.4 meV, which is four spacings of the lower half of the modes. The modes have Bose–Einstein statistics, and the structure is frozen at every temperature. Anharmonicity, the long free paths of sound waves, any electrons' heat and a film's interfaces are left out.", "known_error": "It usually reads low, and it failed its check on films. For about 55 bulk oxide glasses at room temperature, it gave a median 0.8 of the measured value, and 0.65 to 1.1 for eight in ten. About a quarter of those were measured as diffusivities, which we multiplied by our own heat capacities. For 19 oxide and nitride films the median was 0.8 too, but that range was 0.5 to 1.6, and it predicted the changes between one laboratory's films no better than assuming none. In–Zn and In–Ga–Zn oxides read 0.45 to 0.75, and no oxide of Hf or Zr could be checked. Other temperatures are nearly unchecked, and the cold values can be much lower still, as Si₃N₄'s was at 100 K.", "numerical_tests": "In tests on three to fourteen oxide cells each, other k-points, a higher cutoff or HSE06 moved the value at 300 K by under 2%. Twice the atoms moved Al₂O₃'s by 2%, and SiO₂'s by −1 ± 8%. VASP's force constants, with our own sum, agreed within 3% in two cells.", "at_300_k_w_per_m_k": 1.33, "its_standard_error_over_the_cells": 0.009, "by_cell_at_300_k_w_per_m_k": {"1": 1.33, "2": 1.36, "3": 1.35, "4": 1.32, "5": 1.31, "6": 1.31}, "thermal_diffusivity_at_300_k_mm2_per_s": 0.523, "by_temperature_w_per_m_k": {"100 K": 0.541, "150 K": 0.833, "200 K": 1.05, "250 K": 1.21, "300 K": 1.33, "400 K": 1.48, "500 K": 1.56, "600 K": 1.61}}, "minimum_thermal_conductivity": {"method": "Cahill and Pohl's formula, for comparison, with the speeds of sound from Voigt's averages of VASP's r²SCAN+rVV10 elastic constants. For those a learned potential proposed how the ions follow a strain.", "known_error": "For about 75 oxides and nitrides, the value at 300 K was a median 1.0 times the measured one, and 0.7 to 1.6 for eight in ten. Such cells' Young's moduli average about a fifth under the measured ones, so the speeds are probably a tenth low.", "longitudinal_and_transverse_speeds_km_per_s": [7.33, 3.94], "at_300_k_w_per_m_k": 1.3, "at_high_temperature_w_per_m_k": 1.7}, "thermodynamics": {"method": "Our harmonic sums over the same r²SCAN+rVV10 modes of our DFT code, at constant volume.", "known_error": "They weren't checked against measurements. They leave out anharmonicity, expansion, the glass transition and the configurational entropy.", "heat_capacity_j_per_g_k": {"100 K": 0.227, "150 K": 0.39, "200 K": 0.53, "250 K": 0.641, "300 K": 0.726, "400 K": 0.84, "500 K": 0.908, "600 K": 0.95}, "vibrational_entropy_at_300_k_j_per_k_and_mole_of_atoms": 14.8, "zero_point_energy_mev_per_atom": 83.2}, "vibrations": {"method": "Our sums over the same harmonic r²SCAN+rVV10 modes and Allen–Feldman diffusivities of our DFT code, with the cells pooled. A participation ratio is 1 where all atoms share a mode's energy equally.", "known_error": "They weren't checked against measurements. In four cells of various glasses, VASP's wavenumbers agreed within about 5 cm⁻¹ (root mean square). So small a cell describes the lowest band poorly, and overstates a localised mode's participation ratio.", "columns": ["per cent of the modes", "their mean diffusivity in mm²/s", "per cent of the conductivity at 300 K", "their mean participation ratio at Γ", "per cent of the infrared intensity at Γ, by the Born charges of every cell"], "by_wavenumber_per_cm": {"0 to 50": [0.4, 1.964, 2.5, 0.27, 0.1], "50 to 100": [2.7, 0.992, 7.5, 0.33, 0.5], "100 to 150": [5.5, 0.725, 10.8, 0.42, 1.1], "150 to 200": [6.9, 0.644, 11.8, 0.44, 1.8], "200 to 250": [7.9, 0.597, 11.9, 0.47, 3.0], "250 to 300": [8.2, 0.563, 11.3, 0.48, 5.1], "300 to 350": [7.8, 0.526, 9.5, 0.5, 6.3], "350 to 400": [7.4, 0.483, 7.7, 0.48, 8.6], "400 to 450": [7.0, 0.456, 6.4, 0.46, 9.1], "450 to 500": [6.8, 0.416, 5.2, 0.45, 9.6], "500 to 550": [6.5, 0.38, 4.2, 0.42, 9.2], "550 to 600": [5.5, 0.352, 3.0, 0.41, 8.8], "600 to 650": [5.2, 0.305, 2.2, 0.36, 9.5], "650 to 700": [4.6, 0.283, 1.6, 0.32, 7.6], "700 to 750": [4.1, 0.275, 1.3, 0.3, 6.8], "750 to 800": [4.2, 0.26, 1.1, 0.26, 4.7], "800 to 850": [3.8, 0.265, 0.9, 0.24, 4.0], "850 to 900": [2.9, 0.268, 0.6, 0.18, 2.5], "900 to 950": [1.8, 0.235, 0.3, 0.12, 1.2], "950 to 1000": [0.5, 0.141, 0.0, 0.04, 0.4]}}, "dielectric_response": {"method": "Perturbation theory in r²SCAN+rVV10 by our DFT code, on a shifted 2×2×2 mesh, with the ions' part from the harmonic modes at Γ. One soft mode can dominate that part in a cell, so these are medians over every cell.", "known_error": "These weren't themselves checked against measurements. In 356 oxide cells both constants were a median 2% above those of a method in VASP, whose static constant erred by about 25% against measured oxides. That one was 1.6 to 1.8 times too high for five of nine films with much La or Zr, and only 0.4 to 0.6 of the four highest measured constants, those of Nb₂O₅, SrTa₂O₆, LaLuO₃ and a bismuth borate.", "electronic_dielectric_constant": 3.78, "static_dielectric_constant": 15.1, "mean_born_charges_e": {"Al": 3.01, "O": -2.15, "Sc": 3.74, "Ti": 4.44}}, "run_times": ["r²SCAN+rVV10 relaxation, perturbation theory with a field and Allen–Feldman sums in our DFT code, 6 runs (98 to 103 atoms): 260 to 591 s each on 16 vCPUs (AMD EPYC)."]}